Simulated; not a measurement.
{"formula": "CuNiS4", "space_group": "C2/c", "property": "relaxed structure and formation energy", "method": {"name": "r²SCAN+rVV10", "program": "dft", "known_error": "On layered crystals in our tests, it missed measured formation enthalpies by 0.08 eV per atom and volumes by 1.9% on average. Its competing phases and elements may have used any of our builds. Put on one zero, their energies agreed within 0.13 meV per atom in nine of ten, but about one magnetic run in fifty ended in another state."}, "notes": ["The hull is built from a list of measured and predicted phases of these elements, in the same method. Most of those were relaxed by a learned potential and then loosely by DFT, which in a few left the potential's cell as it was.", "In our tests the cohesive energies of 22 transition metals missed by 0.4 eV per atom on average, and a compound carries its elements' errors in proportion.", "The states at the Fermi level are averaged over about 0.1 eV.", "A label such as S1 counts that element's sites, in the structure's order.", "The formation energy is relative to fcc Cu, ferromagnetic fcc Ni and orthorhombic S₈.", "Our list of phases has no other structure of this formula, so none was compared."], "caution": "Some of these results are doubtful; see the notes after them.", "values": {"formation_energy_eV_per_atom": -0.186, "energy_above_hull_meV_per_atom": 151, "cohesive_energy_eV_per_atom": 3.74, "band_gap_eV": 0.0, "states_at_fermi_level_per_eV_per_atom": 0.37, "unenhanced_sommerfeld_coefficient_mJ_per_K2_per_mol_of_atoms": 0.87, "density_g_per_cm3": 3.89, "volume_Å3_per_atom": 17.83, "magnetic_order": "ferromagnetic", "kind_of_order_is_decided_in_this_method": false, "net_moment_μB_per_formula_unit": 0.87, "dimensions_of_bonding": 2, "is_polar": false, "nearest_neighbours_Å": {"S–S": 2.06, "Ni–S": 2.16, "Cu–S": 2.22}, "neighbours": {"Cu": "4 S (2 at 2.22 and 2 at 2.30 Å) [CuS₄, with angles of 91, 96, 147 and 158°]", "Ni": "4 S (2 at 2.16 and 2 at 2.21 Å) [NiS₄ square, angles 85 to 95°]", "S1": "1 S at 2.06 Å, 1 Ni at 2.16 Å and 1 Cu at 2.22 Å", "S2": "1 S at 2.09 Å, 1 Ni at 2.21 Å and 1 Cu at 2.30 Å"}, "shortest_distances_of_other_pairs_Å": {"Cu–Ni": 3.82}, "lowest_mixture_of_other_formulas": [{"formula": "CuS2", "space_group": "Pnnm", "share_of_atoms": 0.5, "formation_energy_eV_per_atom": -0.214, "structure_is_from": "the Materials Project"}, {"formula": "NiS2", "space_group": "Pa-3", "share_of_atoms": 0.5, "formation_energy_eV_per_atom": -0.46, "structure_is_from": "the Materials Project"}], "energy_above_that_mixture_meV_per_atom": 151}, "structure": {"cell": {"a": 12.149, "b": 7.216, "c": 5.404, "beta": 115.4}, "sites": [["Cu", "4e", 0, 0.267, 0.25], ["Ni", "4c", 0.25, 0.25, 0], ["S", "8f", 0.0684, 0.1799, 0.9465], ["S", "8f", 0.1956, 0.328, 0.5679]], "relaxed_in": "r²SCAN+rVV10", "before_relaxation": {"source": "a calculated one from the Alexandria database", "space_group": "C2/c", "cell": {"a": 11.764, "b": 9.726, "c": 5.344, "beta": 114.66}, "sites": [["Cu", "4e", 0, 0.2165, 0.25], ["Ni", "4c", 0.25, 0.25, 0], ["S", "8f", 0.0744, 0.1478, 0.9455], ["S", "8f", 0.1861, 0.2955, 0.5623]]}}, "notes_on_the_results": {"notes": ["DFT reaches this structure both by itself and after a learned potential has taken the relaxation's first steps. No distortion of lower symmetry was looked for, except any that an order of spins or orbitals brings, so the crystal may be unstable against one.", "The crystal's relaxation moved far from the starting structure.", "Through its 4 S, Cu shares corners with 4 Ni. Through its 4 S, Ni shares corners with 4 Cu.", "The strongest bonds, judged by their lengths, form layers, and the shortest contact between those is Ni–S at 3.17 Å.", "The magnetic order is undecided, since the lowest states are too close to rank with confidence. DFT often gives a metal weak moments that the real one lacks, so this one's may not be real."]}, "run_times": {"relaxation_and_ground_state": ["The learned potential PET-OMat, first guess at the structure, which DFT may not use (12 atoms): 12 s on 4 vCPUs (AMD EPYC).", "r²SCAN+rVV10 single point, 2 runs (12 atoms, 36 k-points, spin-polarised): 17 to 21 s each on 4 vCPUs (AMD EPYC).", "r²SCAN+rVV10 single point, 17 runs (light settings): from 7 s (12 atoms, 240 k-points) to 39 s (12 atoms, 240 k-points, spin-polarised) on 16 vCPUs (AMD EPYC), summing to 5.2 min.", "r²SCAN+rVV10 relaxation, 9 runs (spin-polarised): from 6 s (12 atoms, 72 k-points, 2 steps) to 3.0 min (24 atoms, 240 k-points, 10 steps) on 16 vCPUs (AMD EPYC), summing to 12 min.", "r²SCAN+rVV10 single point with band energies (12 atoms, 480 k-points, bands at 303 k-points, spin-polarised): 35 s on 16 vCPUs (AMD EPYC).", "Together these used 4.7 vCPU-hours."]}}